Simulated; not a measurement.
{"formula": "NaAgFeCl5", "space_group": "C2/c", "property": "magnetic ground state among collinear orders", "method": {"name": "r²SCAN+U+rVV10 (U = 2.5 eV on Fe)", "program": "dft", "known_error": "On oxides and halides with a U in our tests, it told rightly whether a magnet has a net moment or is an antiferromagnet in 158 of 184, missed measured ordered moments by 0.3 μB on average, and gave an order to 10 of 11 that really have none. Its competing phases and elements may have used any of our builds. Put on one zero, their energies agreed within 0.13 meV per atom in nine of ten, but about one magnetic run in fifty ended in another state."}, "notes": ["The moments are spins alone, and a site's is that within a sphere whose radius is about 0.4 of its atom's shortest bond.", "A label such as Cl2 counts that element's sites, in the structure's order.", "In our tests on five chlorides and bromides, the gap in r²SCAN with a U was up to 1.5 eV too narrow."], "caution": "Some of these results are doubtful; see the notes after them.", "structure": {"cell": {"a": 9.305, "b": 10.497, "c": 9.336, "beta": 115.14}, "sites": [["Na", "4a", 0, 0, 0], ["Ag", "4e", 0, 0.3446, 0.25], ["Fe", "4e", 0, 0.6583, 0.25], ["Cl", "4e", 0, 0.1139, 0.25], ["Cl", "8f", 0.1373, 0.2229, 0.6601], ["Cl", "8f", 0.1629, 0.4685, 0.9433]], "relaxed_in": "r²SCAN+U+rVV10 (U = 2.5 eV on Fe)", "starting_structure": "a calculated one from the Alexandria database"}, "values": {"magnetic_order": "antiferromagnetic", "kind_of_order_is_decided_in_this_method": true, "net_moment_μB_per_formula_unit": 0.0, "site_moments_μB": {"Fe": [3.88, -3.88], "Cl2": [0.15, -0.15], "Cl3": [0.13, -0.13]}, "list_of_orders": [{"order": "the ground state's order (spins opposed in all of the Fe–Fe pairs at 5.36 Å and none at 5.73 Å)", "energy_meV_per_magnetic_atom": -1.3}, {"order": "spins opposed in half of the Fe–Fe pairs at 5.36 Å and none at 5.73 Å", "energy_meV_per_magnetic_atom": -1.2}, {"order": "spins opposed in half of the Fe–Fe pairs at 5.36 Å and half at 5.73 Å", "energy_meV_per_magnetic_atom": -1.0}, {"order": "spins opposed in none of the Fe–Fe pairs at 5.36 Å and half at 5.73 Å", "energy_meV_per_magnetic_atom": -0.7}, {"order": "parallel spins", "energy_meV_per_magnetic_atom": 0}]}, "ground_state": {"method": "r²SCAN+U+rVV10", "program": "dft", "energy_above_hull_meV_per_atom": 71}, "notes_on_the_results": {"notes": ["By their coarse meshes of k-points, the list's energies can be several meV off.", "Spins are opposed in all of the Fe–Fe pairs at 5.36 Å and in none at 5.73 Å. The spins form alternating (100) layers, 4.2 Å apart.", "This is the lowest state found from 16 collinear starts. The list's distances and energies, per Fe, are from rougher runs with fewer k-points, on the structure relaxed from parallel spins. With the full k-points, and relaxed only where that promised a gain, this state lies 1.3 meV per Fe below parallel spins. Relaxing this order promised next to no gain, so its structure is the one to which the parallel start relaxed. The list leaves out further states, from −0.6 up."]}}